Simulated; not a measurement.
{"formula": "C3H5N5O6", "space_group": "P-1", "property": "orbital make-up of the electronic states", "method": {"name": "r²SCAN+rVV10, with Löwdin's projections of the states", "program": "our DFT code", "known_error": "In our tests on 61 crystals, our DFT code and VASP agreed within 0.05 eV on a centre and 1 point on a share nine times in ten, but another choice of orbitals often changes a share by 10 to 60% of itself, and typically moves a centre by 0.1 eV, or by 0.3 for an early metal's d and 0.7 for a metal's p."}, "notes": ["Our DFT code projects the states on free atoms' orbitals, made orthogonal by Löwdin's method, and our own script averages over energy, so counts and shares are approximate.", "A shell's centre is the mean energy of the middle 80% of its filled states, over all its element's atoms, and its marks are the means around their 10% and 90% points. Its count includes its share of the bonds, so a formally empty shell has one too.", "Energies are from the valence-band top, and states are counted down to −12 eV. A shell may have gaps between its marks, so its centre is a mean and needn't be a level. Weight in a distant band can pull a mark far out, and the centre too.", "The shares of the highest filled and the lowest empty state are means over any states that are degenerate with them. Those within 0.3 eV can differ, since a flatter band nearby can outweigh that state.", "The rest of the states lies in shells that aren't named, such as most elements' outer s, or in no orbital, as between the atoms.", "The remaining notes are on the crystal's structure and ground state.", "In a crystal of molecules, the gap in r²SCAN+rVV10 was typically 35 to 45% narrower than by G₀W₀ in our tests."], "caution": "Some of these results are doubtful; see the notes after them.", "values": {"filled_shells": {"C 2p": {"electrons_per_atom": 2.3, "centre_eV": -5.48, "lower_mark_eV": -10.9, "upper_mark_eV": -0.5}, "H 1s": {"electrons_per_atom": 0.5, "centre_eV": -7.4, "lower_mark_eV": -9.8, "upper_mark_eV": -3.4}, "O 2p": {"electrons_per_atom": 4.4, "centre_eV": -3.56, "lower_mark_eV": -8.4, "upper_mark_eV": -0.7}, "N 2p": {"electrons_per_atom": 2.9, "centre_eV": -5.92, "lower_mark_eV": -9.5, "upper_mark_eV": -1.6}}, "shares_within_0.3_eV_of_the_valence_band_top_percent": {"O 2p": 45, "C 2p": 41, "N 2p": 11, "the rest": 2}, "shares_within_0.3_eV_of_the_conduction_band_bottom_percent": {"O 2p": 57, "N 2p": 39, "the rest": 3}, "shares_of_the_highest_filled_state_percent": {"C 2p": 45, "O 2p": 43, "N 2p": 10, "the rest": 3}, "shares_of_the_lowest_empty_state_percent": {"O 2p": 57, "N 2p": 39, "H 1s": 1, "the rest": 2}}, "structure": {"cell": {"a": 6.521, "b": 7.966, "c": 8.424, "alpha": 63.09, "beta": 84.7, "gamma": 66.86}, "sites": [["C", "2i", 0.0467, 0.0063, 0.2577], ["C", "2i", 0.1547, 0.1055, 0.1044], ["C", "2i", 0.3214, 0.2853, 0.9338], ["H", "2i", 0.196, 0.4172, 0.1709], ["H", "2i", 0.2145, 0.2826, 0.4798], ["H", "2i", 0.3583, 0.4305, 0.4505], ["H", "2i", 0.4054, 0.3879, 0.8664], ["H", "2i", 0.4607, 0.2448, 0.3857], ["O", "2i", 0.08, 0.6997, 0.501], ["O", "2i", 0.1946, 0.5013, 0.2306], ["O", "2i", 0.2606, 0.7037, 0.846], ["O", "2i", 0.2789, 0.9606, 0.604], ["O", "2i", 0.309, 0.1714, 0.8623], ["O", "2i", 0.3641, 0.724, 0.3514], ["N", "2i", 0.1631, 0.8035, 0.3751], ["N", "2i", 0.1722, 0.8839, 0.7287], ["N", "2i", 0.1972, 0.0515, 0.9762], ["N", "2i", 0.2291, 0.2537, 0.0823], ["N", "2i", 0.3146, 0.3533, 0.3985]], "relaxed_in": "r²SCAN+rVV10", "starting_structure": "a measured one from the Crystallography Open Database"}, "ground_state": {"method": "r²SCAN+rVV10", "program": "our DFT code", "energy_above_hull_meV_per_atom": 639, "magnetic_order": "none"}, "notes_on_the_results": {"notes": ["What a shell has below the lowest energy that is counted, as in the 2s bands of N, O and F, is left out, so its count can be short. That limit may run through a band here, so the marks and centres of C 2p may depend on it."]}, "run_times": {"this_property": ["Our DFT code, r²SCAN+rVV10 single point with density of states (38 atoms, 80 k-points, 720-point k-mesh for the density of states): 1.7 min on 16 vCPUs (Intel Xeon)."]}}